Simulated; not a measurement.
{"formula": "EuCl2·2H2O", "space_group": "C2/c", "property": "band gap", "method": {"name": "HSE06, without phonons or spin–orbit coupling", "program": "our DFT code", "known_error": "In our tests on three rock-salt chalcogenides of divalent europium, HSE06's gap was 1 to 1.5 eV narrower than the measured one, and we have no test on its other compounds."}, "notes": ["With divalent europium this gap depends on the code: VASP's is usually about 0.3 eV narrower than our DFT code's.", "HSE06 with spin–orbit coupling isn't set up here for magnets.", "Coordinates of k are in the reciprocal axes of the conventional cell.", "The remaining notes are on the crystal's structure and ground state.", "r²SCAN can make the volume of a compound of divalent Eu 5% too small.", "r²SCAN puts europium's filled 4f states too high, so the real gap may be much wider than r²SCAN's.", "r²SCAN+rVV10 can choose the wrong magnetic order, or give one to a crystal that really has none."], "caution": "The crystal's structure or ground state is in some doubt; see the notes after the results.", "structure": {"cell": {"a": 11.59, "b": 6.316, "c": 6.597, "beta": 106.19}, "sites": [["Eu", "4e", 0, 0.2428, 0.25], ["O", "8f", 0.109, 0.0829, 0.9732], ["H", "8f", 0.1221, 0.1962, 0.8792], ["H", "8f", 0.1898, 0.0448, 0.0574], ["Cl", "8f", 0.1474, 0.4075, 0.6554]], "relaxed_in": "r²SCAN+rVV10", "starting_structure": "a guess, made by putting other elements into another crystal's structure, and relaxing or resizing it with learned potentials"}, "values": {"band_gap_eV": 3.49, "gap_type": "direct", "valence_top_at": "Γ", "conduction_bottom_at": "Γ", "least_direct_gap_eV": 3.49, "band_gap_with_spin_orbit_eV": null}, "ground_state": {"method": "r²SCAN+rVV10", "program": "our DFT code", "energy_above_hull_meV_per_atom": 0, "band_gap_eV": 1.31, "magnetic_order": "ferromagnetic", "kind_of_order_is_decided_in_this_method": false}, "notes_on_the_results": {"notes": ["Both edges belong to the majority spin.", "The valence bands are as high at the zone-boundary point k = (1, 0, 0), to within 0.01 eV.", "The remaining notes are on the crystal's structure and ground state.", "The magnetic order is undecided, since the lowest states are too close to rank with confidence.", "The gap depends on the order: in r²SCAN+rVV10 and on the same k-points, another state, with opposed spins and no net moment, has a gap that is 0.11 eV wider."]}, "run_times": {"this_property": ["Our DFT code, HSE06 single point with band energies (18 atoms, 48 k-points, bands at 3 k-points, spin-polarised): 26 s on 16 vCPUs (AMD EPYC)."]}}